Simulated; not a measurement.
{"material": "amorphous Si₅₃Mg₂₈K₁₃Zn₆ oxide", "family": "silicate glasses and oxynitrides", "design": {"base": "Si", "second": "Zn", "second_percent": 6, "third": "K", "third_percent": 13, "fourth": "Mg", "fourth_percent": 28, "nitrogen": 0}, "nominal_atomic_percent": {"K": 5.27, "Mg": 11.36, "O": 59.43, "Si": 21.5, "Zn": 2.43}, "method": "One cell of this glass, which learned potentials quenched from the melt and DFT then relaxed. One cell's values scatter about the glass's. Springs kept the hot anions from pairing. So fast a quench leaves more disorder than a real glass has, and the composition may really crystallise or unmix. VASP then calculated the cells in r²SCAN+rVV10 at one k-point, without spin. A cell counts as relaxed if no force is over 0.15 eV/Å. A learned potential proposes how the ions follow a strain or a field, and directions in which it slides are pinned. That can leave one cell's modulus a fifth too high. The moduli are Voigt's averages, an upper bound. Neighbours are counted within 1.32 times the cation's usual distance to its three nearest anions, and their means are over the cations. The mean bond length averages each kind of bond's median. The formation energy is from the elements' crystals and molecules, whose runs had their own cutoff and k-meshes, with no correction. The electrons' responses are plain r²SCAN's. The spectrum is of independent electrons on a finer mesh, with the empty bands raised by HSE06's shift. Tauc's line is fitted where α is 30,000 to 200,000 per cm, and no gap is given where it ends well below the cells' lowest transitions. The index is at 633 nm, from ε∞ in a finite field, with that spectrum's dispersion.", "check_against_measurements": {"summary": "Against measurements on dense films and bulk glasses of oxides and oxynitrides, this method's mean error, and its root-mean-square error in a change, were: density 1% low and 5% (45 cases); Young's modulus 18% low and 21% (29 cases); index 1% high and 3% (34 cases); dielectric constant κ 3% low and 37% (76 cases); Tauc gap 13% low and 23% (31 cases, and 1 with no value). Over amorphous materials of all sorts, they were 1% high and 2% for 50 bond lengths, and 1% high and 13% for 53 coordination numbers. No formation energy or thermal conductivity was compared.", "properties": {"density": {"bar": "met", "least_change_taken_as_resolved": "12%"}, "Young's modulus": {"bar": "missed, with an error in a change of 21% (23% among films), against a bar of 11% and 64% for predicting no change", "least_change_taken_as_resolved": "26%"}, "refractive index": {"bar": "missed, with an error in a change of 4.1% among films, against a bar of 3.5% and 19% for predicting no change", "least_change_taken_as_resolved": "7%"}, "dielectric constant κ": {"bar": "missed, with an error in a change of 37% (45% among films), against a bar of 15% and 90% for predicting no change", "least_change_taken_as_resolved": "45%"}, "Tauc gap": {"bar": "missed, with an error in a change of 23%, against a bar of 9% and 39% for predicting no change", "least_change_taken_as_resolved": "26%"}, "mean bond length": {"bar": "missed, with an error in a change of 2.7% among films, against a bar of 2% and 22% for predicting no change", "least_change_taken_as_resolved": "4%"}, "mean coordination number": {"bar": "missed, with an error in a change of 13% (15% among films), against a bar of 10% and 69% for predicting no change", "least_change_taken_as_resolved": "17%"}}}, "atoms_in_the_cell": {"K": 4, "Mg": 12, "O": 60, "Si": 22, "Zn": 2}, "density_g_per_cm3": 2.636, "youngs_modulus_gpa": 70.358, "mean_coordination": 4.6, "mean_bond_length_angstrom": 1.993, "formation_energy_ev_per_atom": -2.882, "bulk_modulus_gpa": 54.181, "shear_modulus_gpa": 27.407, "failures": [], "structure_from_the_learned_potential": {"cubic_cell_side_angstrom": 11.143, "positions_angstrom": {"K": [[2.054, 7.983, 10.929], [5.373, 8.889, 1.871], [8.402, 3.017, 2.967], [7.841, 1.519, 7.33]], "Mg": [[1.621, 0.992, 5.512], [6.219, 9.842, 8.803], [7.233, 7.543, 4.288], [0.156, 1.764, 8.731], [4.331, 3.399, 6.087], [5.984, 5.436, 3.356], [8.999, 9.303, 8.728], [10.283, 7.686, 6.857], [9.867, 6.147, 4.679], [10.359, 3.501, 5.849], [0.222, 1.515, 0.877], [3.551, 10.664, 9.571]], "O": [[10.259, 5.684, 6.717], [8.403, 3.438, 5.793], [6.764, 9.478, 4.7], [2.937, 8.274, 4.573], [1.999, 3.742, 3.216], [8.742, 8.823, 1.401], [9.594, 1.111, 9.455], [7.916, 10.224, 10.026], [7.878, 5.694, 4.564], [10.223, 10.416, 3.045], [1.247, 10.309, 4.464], [1.643, 10.278, 9.282], [9.591, 0.119, 0.715], [0.388, 7.776, 5.109], [7.697, 10.931, 2.608], [9.139, 6.36, 0.434], [5.392, 2.418, 7.329], [8.442, 11.072, 5.199], [6.081, 3.416, 1.205], [8.789, 8.23, 5.532], [1.13, 5.8, 8.368], [3.449, 2.8, 0.612], [4.55, 2.229, 2.884], [3.511, 1.622, 5.195], [7.611, 9.875, 7.375], [2.67, 4.388, 9.872], [11.033, 3.421, 7.709], [3.498, 1.92, 9.287], [8.284, 3.864, 11.106], [1.321, 0.403, 2.059], [10.746, 4.536, 4.156], [0.379, 2.245, 4.74], [3.836, 10.039, 0.202], [9.851, 6.993, 2.899], [1.175, 2.193, 10.433], [2.018, 6.238, 2.22], [10.69, 9.343, 7.852], [6.123, 7.546, 8.397], [4.255, 4.765, 2.34], [8.738, 7.449, 8.231], [7.412, 5.731, 9.666], [4.329, 7.247, 6.511], [3.564, 6.605, 8.882], [7.507, 1.439, 0.064], [7.25, 6.88, 2.319], [5.311, 7.125, 4.081], [7.142, 5.492, 7.068], [3.188, 4.441, 7.231], [10.845, 2.797, 2.156], [4.044, 10.84, 3.285], [5.45, 0.408, 9.088], [1.874, 9.35, 6.753], [9.99, 5.092, 9.435], [5.954, 2.976, 9.781], [0.774, 0.564, 7.259], [3.238, 5.662, 4.569], [4.333, 9.178, 8.489], [1.106, 8.96, 2.143], [6.063, 0.941, 4.443], [5.888, 4.218, 5.003]], "Si": [[2.692, 5.252, 8.471], [2.768, 5.153, 3.085], [0.426, 3.304, 3.487], [6.944, 2.939, 11.031], [3.969, 7.083, 4.958], [10.884, 4.995, 8.065], [4.525, 3.262, 1.701], [4.497, 7.657, 8.063], [7.408, 6.544, 8.262], [8.029, 9.598, 5.876], [1.587, 8.858, 5.246], [9.074, 10.298, 1.941], [0.955, 10.188, 7.857], [8.613, 0.452, 10.518], [7.325, 4.62, 5.687], [4.44, 1.058, 4.004], [2.647, 2.85, 10.326], [5.098, 1.939, 8.791], [7.176, 10.994, 4.144], [8.73, 7.201, 1.764], [0.706, 10.302, 2.886], [8.751, 5.28, 10.438]], "Zn": [[0.612, 7.285, 2.889], [3.106, 10.882, 1.6]]}}, "structure_relaxed_by_dft": {"cubic_cell_side_angstrom": 11.076, "positions_angstrom": {"K": [[2.068, 7.974, 10.867], [5.399, 8.824, 1.818], [8.308, 2.787, 3.007], [7.785, 1.489, 7.28]], "Mg": [[1.589, 1.011, 5.484], [6.185, 9.795, 8.772], [7.192, 7.478, 4.248], [0.139, 1.743, 8.67], [4.29, 3.406, 6.021], [5.99, 5.385, 3.258], [8.947, 9.207, 8.724], [10.239, 7.615, 6.834], [9.8, 6.122, 4.645], [10.296, 3.493, 5.787], [0.207, 1.51, 0.859], [3.549, 10.659, 9.496]], "O": [[10.175, 5.624, 6.657], [8.343, 3.394, 5.746], [6.711, 9.399, 4.692], [2.935, 8.234, 4.536], [1.981, 3.695, 3.159], [8.688, 8.787, 1.372], [9.497, 1.115, 9.384], [7.85, 10.141, 10.002], [7.835, 5.646, 4.513], [10.162, 10.368, 3.05], [1.246, 10.262, 4.47], [1.643, 10.225, 9.263], [9.54, 0.142, 0.715], [0.388, 7.721, 5.078], [7.637, 10.875, 2.601], [9.13, 6.355, 0.386], [5.386, 2.48, 7.273], [8.405, 10.99, 5.173], [6.052, 3.406, 1.252], [8.75, 8.146, 5.5], [1.104, 5.802, 8.3], [3.43, 2.768, 0.598], [4.5, 2.181, 2.872], [3.473, 1.616, 5.197], [7.586, 9.796, 7.355], [2.634, 4.389, 9.821], [11.013, 3.381, 7.629], [3.475, 1.925, 9.203], [8.254, 3.832, 0.009], [1.326, 0.45, 2.073], [10.708, 4.539, 4.12], [0.334, 2.214, 4.675], [3.875, 10.032, 0.188], [9.789, 6.98, 2.881], [1.155, 2.175, 10.355], [2.005, 6.214, 2.184], [10.626, 9.267, 7.838], [6.086, 7.514, 8.382], [4.216, 4.735, 2.326], [8.695, 7.367, 8.198], [7.354, 5.653, 9.614], [4.338, 7.199, 6.459], [3.528, 6.611, 8.837], [7.425, 1.418, 0.097], [7.21, 6.816, 2.26], [5.285, 7.052, 4.017], [7.062, 5.46, 7.006], [3.171, 4.444, 7.186], [10.727, 2.798, 2.107], [4.031, 10.735, 3.305], [5.458, 0.45, 9.007], [1.876, 9.243, 6.751], [9.93, 4.998, 9.366], [5.903, 3.004, 9.755], [0.77, 0.54, 7.217], [3.184, 5.619, 4.552], [4.307, 9.174, 8.398], [1.12, 8.935, 2.134], [6.024, 0.944, 4.465], [5.834, 4.183, 4.925]], "Si": [[2.665, 5.257, 8.422], [2.734, 5.118, 3.058], [0.4, 3.285, 3.431], [6.899, 2.933, 11.001], [3.955, 7.03, 4.91], [10.82, 4.945, 7.998], [4.482, 3.23, 1.707], [4.471, 7.643, 8.002], [7.35, 6.483, 8.218], [8.0, 9.516, 5.854], [1.589, 8.802, 5.227], [9.021, 10.25, 1.938], [0.958, 10.107, 7.835], [8.536, 0.453, 10.466], [7.262, 4.575, 5.63], [4.403, 1.033, 4.014], [2.62, 2.843, 10.254], [5.083, 1.979, 8.727], [7.115, 10.917, 4.14], [8.69, 7.164, 1.725], [0.715, 10.271, 2.89], [8.71, 5.23, 10.379]], "Zn": [[0.615, 7.259, 2.886], [3.11, 10.837, 1.6]]}}, "run_times": ["melt and quench on the learned potential PET-MAD-S 1.6 (with VASP's single points, to correct its pressure), 6 runs (99 to 101 atoms): 7,254 to 8,205 s each on 4 vCPUs (AMD EPYC).", "r²SCAN+rVV10 relaxation in VASP, 6 runs (99 to 101 atoms): 400 to 2,045 s each on 16 vCPUs (AMD EPYC, Intel Xeon).", "r²SCAN response to a field in VASP, 4 runs (99 to 101 atoms): 1,188 to 1,628 s each on 16 vCPUs (AMD EPYC).", "r²SCAN+rVV10 force constants in VASP, 4 runs (99 to 101 atoms): 647 to 1,014 s each on 16 vCPUs (AMD EPYC).", "r²SCAN+rVV10 elastic constants in VASP, 6 runs (99 to 101 atoms): 1,446 to 2,156 s each on 16 vCPUs (AMD EPYC, Intel Xeon).", "HSE06 levels in VASP, 4 runs (99 to 101 atoms): 175 to 225 s each on 16 vCPUs (AMD EPYC).", "r²SCAN optical spectrum in VASP, 4 runs (99 to 101 atoms): 608 to 1,052 s each on 16 vCPUs (AMD EPYC)."]}